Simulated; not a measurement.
{"material": "anatase TiO₂ with 1 Er for Ti and 1 Ta for Ti in 8 formula units, in the lowest arrangement found, stress-free", "wanted": "its permittivity, soft modes and gap, as a capacitor's dielectric", "series": ["anatase TiO₂ with 1 M for Ti and 1 Ta for Ti in 8 formula units, in the lowest arrangement found, stress-free: M changes", "anatase TiO₂ with 1 Er for Ti in 8 formula units, made neutral, in the lowest arrangement found, stress-free: what makes it neutral changes", "anatase TiO₂ with 1 Er for Ti and 1 M for Ti in 8 formula units, in the lowest arrangement found, stress-free: M changes", "anatase TiO₂ with n times 1 Er for Ti and 1 Ta for Ti, in the lowest arrangement found, stress-free: the share changes"], "method": "Plane-wave PAW DFT in VASP 6.6.1 (a patched build, r10), at 0 K and without spin, in a neutral periodic cell, Ti₆ErTaO₁₆. It has a cutoff of 600 eV, mostly the GW potentials, a correction for Pulay stress, and 8 k-points, moved a quarter of a step off Γ. The 4f shell of Er is held in the core. The learned potential PET-MAD relaxed all 3 distinct arrangements of the added and missing atoms. It then searched for distortions from 40 shaken starts, and PBEsol relaxed its lowest 3 minima and went on from the lowest. Each functional relaxed the atoms and the lattice itself, and went on downhill wherever a vibration at Γ was unstable, alone or with a strain, whose stiffness was taken from the learned potential. So only distortions with this cell's period were tried. Force constants are by central differences: along all 69 directions in PBEsol, and along the soft and polar ones (16 in r²SCAN+rVV10 and 19 in the LDA) in the others, with PBEsol's between the rest. Optical permittivities and Born charges are by perturbation theory, which VASP doesn't have for meta-GGAs. So each permittivity that is labelled r²SCAN+rVV10 has that functional's structure and forces, but PBEsol's optical part and Born charges on that structure. For fields of 1 MV/cm, the atoms are relaxed at fixed strain under the field's forces on their zero-field Born charges, with the symmetry that the field leaves. Gaps are on a finer mesh through Γ. A hybrid's is for the r²SCAN+rVV10 structure, as PBEsol's gap there plus the hybrid's change from it on a coarse mesh. The dielectric-dependent hybrid is PBE0 with its share of exact exchange set to 1 over PBEsol's mean optical permittivity there.", "definitions": "Permittivities are relative and at fixed strain, for one domain with classical ions at 0 K, and have no part from moving walls, hopping defects or carriers. a, b and c are the conventional axes of the ideal anatase structure, as this cell deforms them. Where it shears them, values along a, b and c are along the three perpendicular directions that lie nearest to them. A mean is a third of the trace. A numerical range is for every force constant being 0.1 eV/Å² stiffer or softer, and a permittivity is given as over a value where a direction that carries a dipole is too flat to resolve. The permittivity between two fields is the change in electric displacement over the change in field, each applied to the relaxed cell. An axis's soft mode is the lowest transverse vibration that gives at least a tenth of the ions' permittivity along it, or else the one that gives most. Where several give about a tenth, a slight change in the forces can change which that is. A negative frequency is an imaginary one. A polar distortion is one that allows a polarisation which the ions on their ideal sites wouldn't, and may be only a dopant's off-centring. Shifts are from the nearest ideal sites, less the anions' mean shift. Their polarisation has no part from the electrons, and includes that of the atoms that move around a dopant or vacancy, which isn't ferroelectricity. Space groups hold within 0.012 Å, and coordinations are Hoppe's effective ones. A cell's framework is the bonds of the cations on Ti's sites, up to 1.3 times each one's mean length. The cell counts as its phase while it keeps most of the ideal framework's bonds, gains few others, and keeps roughly its shape, so it may be tilted, distorted, or rebuilt around a dopant.", "known_errors": ["Against measurements, where the first method is judged by marks that were set beforehand. In these checks alone, a cell with any polar distortion counts as having a 1/ε of 0, since none of the measured crystals is ferroelectric.", "1/ε of rutile, anatase, SnO₂ and GeO₂ at room temperature, in r²SCAN+rVV10, PBEsol and the LDA: 7 values are off by a mean 27%, 31% and 21%, or with signs −23%, −31% and −19% (mark 20%). That misses.", "1/ε of rutile, titanates and BaZrO₃ under 50 K, in r²SCAN+rVV10, PBEsol and the LDA: 6 values are off by a mean 32%, 49% and 31%, or with signs −27%, −49% and −2.7% (mark 20%). That misses.", "1/ε between undoped oxides or their axes, in r²SCAN+rVV10, PBEsol and the LDA: 20 changes are off by 23%, 24% and 26% of their mean size (mark 50%); the sign is right in 20, 20 and 20 of 20 (mark 80%). That passes. Scored again afterwards, with each polar cell's own permittivity: 20 changes are off by 24%, 26% and 26% of their mean size; the sign is right in 20, 19 and 20 of 20.", "1/ε with doping or alloying, in rutile, perovskites and MgO, where Al in rutile has only a sign, in r²SCAN+rVV10, PBEsol and the LDA: 7 changes are off by 132%, 122% and 136% of their mean size (mark 50%); the sign is right in 8, 5 and 7 of 10 (mark 80%). That misses. Scored again afterwards, with each polar cell's own permittivity: 7 changes are off by 62%, 72% and 63% of their mean size; the sign is right in 8, 6 and 7 of 10.", "SrTiO₃'s permittivity between ±1 MV/cm at room temperature, from a fit that is probably extrapolated, and which of two directions in rutile a field lowers more, in r²SCAN+rVV10, PBEsol and the LDA: 1 value is off by 39%, 54% and 17%, or with signs 39%, 54% and 17% (mark 30%); the sign is right in 1, 1 and 1 of 1 (mark 100%). That misses.", "Undoped oxides' soft modes at room temperature, in r²SCAN+rVV10, PBEsol and the LDA: 11 values are off by a mean 17%, 27% and 15%, or with signs −14%, −27% and −9% (mark 15%). That misses.", "Undoped oxides' lattice constants at room temperature, in r²SCAN+rVV10, PBEsol and the LDA: 12 values are off by a mean 0.2%, 0.3% and 1.2%, or with signs −0.2%, −0.3% and −1.2% (mark 0.5%). That passes.", "Undoped oxides' optical permittivity, which for the first method is PBEsol's on its structure, in r²SCAN+rVV10, PBEsol and the LDA: 7 values are off by a mean 15%, 16% and 15%, or with signs 15%, 16% and 15% (mark 10%). That misses.", "Undoped oxides' gaps, mostly optical ones, in HSE06, the dielectric-dependent hybrid, r²SCAN+rVV10, PBEsol and the LDA: 18 values are off by a mean 8%, 6%, 29%, 42% and 40%, or with signs −2.6%, 3.0%, −29%, −42% and −40% (mark 10%); 11 changes are off by 38%, 20%, 38%, 48% and 43% of their mean size (mark 50%); the sign is right in 10, 11, 10, 9 and 10 of 11 (mark 80%). That passes.", "A ferroelectric cell's permittivity is that of one frozen domain. So a dopant or strain that makes it more polar can lower it here, and yet raise it at room temperature, by bringing the Curie point nearer. No such permittivity has a check against measurements.", "A finer k-mesh moved a soft mode's force constant by up to 0.1 eV/Å² in rutile, anatase and SrTiO₃, which is about 3% of a permittivity of 100, and 30% of one of 1,000. Equivalent axes can differ by as much. Four cases were repeated whole on finer meshes, which moved their gaps by under 1%.", "In the first 63 repeats in Quantum ESPRESSO, with other potentials, PBEsol's 1/ε differed by a median 3%. Soft crystals differed more: KTaO₃'s permittivity was about 330 here and 2,500 there, and BaO's 109 and 75.", "A doped cell is one arrangement, and not an average over them. So the arrangement, and the cell's shape, can decide the sign of a change, and of a trend with the share.", "The learned potential slightly favours polar forms. Of the first 135 cells that were searched again from another seed, two ended lower, by 1 and 4 meV per formula unit. "], "doubts": ["Some of these results are doubtful; see the notes after them."], "static_permittivity_along_a_b_c": {"r²SCAN+rVV10": [70.1, 54.9, 22.9], "PBEsol": [65.0, 60.7, 23.9], "LDA": [138, 51.0, 21.9]}, "mean_static_permittivity": {"r²SCAN+rVV10": 49.3, "PBEsol": 49.9, "LDA": 70.5}, "principal_static_permittivities": {"r²SCAN+rVV10": [21.6, 54.9, 71.4], "PBEsol": [22.5, 60.6, 66.6], "LDA": [21.9, 51.0, 138]}, "optical_permittivity_along_a_b_c": {"PBEsol on the r²SCAN+rVV10 structure": [6.01, 6.17, 5.47], "PBEsol": [5.97, 6.15, 5.47], "LDA": [6.11, 6.24, 5.51]}, "along a (the most polarisable axis in PBEsol)": {"static_permittivity's_numerical_range": {"r²SCAN+rVV10": [66.2, 80.2], "PBEsol": [62.5, 69.1], "LDA": [112, "no upper bound"]}, "permittivity_between_fields_of_±1_MV_per_cm": {"r²SCAN+rVV10": 92.5, "PBEsol": 100, "LDA": 78.7}, "polarisation_gained_in_each_field_uC_per_cm2": {"r²SCAN+rVV10": [11.17, 5.04], "PBEsol": [12.6, 4.99], "LDA": [6.97, 6.79]}, "energy_stored_in_each_field_J_per_cm3": {"r²SCAN+rVV10": [2.45, 2.4], "PBEsol": [2.57, 2.39], "LDA": [2.89, 2.84]}}, "soft_mode_along_a_b_c_per_cm": {"r²SCAN+rVV10": [95, 136, 272], "PBEsol": [118, 125, 265], "LDA": [32, 146, 269]}, "its_share_of_the_ions'_permittivity": {"r²SCAN+rVV10": [0.14, 0.18, 0.2], "PBEsol": [0.23, 0.22, 0.2], "LDA": [0.4, 0.16, 0.2]}, "the_cell's_lowest_and_highest_optical_vibration_per_cm": {"PBEsol": [45, 902]}, "gap_eV": {"r²SCAN+rVV10": 2.5, "PBEsol": 2.11, "LDA": 2.07, "HSE06": 3.64, "dielectric-dependent hybrid": 3.64}, "dielectric-dependent_hybrid's_share_of_exact_exchange": 0.17, "space_group": {"r²SCAN+rVV10": "P1, with a polar distortion", "PBEsol": "P1, with a polar distortion", "LDA": "P1, with a polar distortion"}, "a_b_c_A": {"r²SCAN+rVV10": [3.842, 3.788, 10.027], "PBEsol": [3.84, 3.787, 10.038], "LDA": [3.803, 3.762, 9.953]}, "angles_deg": {"r²SCAN+rVV10": [90.3, 90.1, 90.0], "PBEsol": [90.3, 90.1, 90.0], "LDA": [90.5, 90.0, 90.0]}, "volume_per_formula_unit_A3": {"r²SCAN+rVV10": 36.48, "PBEsol": 36.49, "LDA": 35.59}, "mean_polar_shift_of_Ti_along_a_b_c_A": {"r²SCAN+rVV10": [-0.013, 0.002, -0.052], "PBEsol": [-0.016, 0.003, -0.051], "LDA": [-0.001, 0.008, -0.048]}, "polarisation_of_the_ions'_shifts_by_formal_charges_uC_per_cm2": {"r²SCAN+rVV10": 4.4, "PBEsol": 4.4, "LDA": 4.0}, "what_explains_them_in_r²SCAN+rVV10": {"by_element": {"Ti": {"mean_bond_A": 1.94, "shortest_bond_A": 1.802, "coordination": 5.7, "largest_shift_A": 0.27, "mean_PBEsol_born_charge_along_a_b_c_e": [6.23, 6.3, 5.27]}, "Er": {"mean_bond_A": 2.186, "shortest_bond_A": 2.116, "coordination": 5.8, "largest_shift_A": 0.06, "mean_PBEsol_born_charge_along_a_b_c_e": [4.13, 3.89, 4.24]}, "Ta": {"mean_bond_A": 1.972, "shortest_bond_A": 1.921, "coordination": 5.9, "largest_shift_A": 0.13, "mean_PBEsol_born_charge_along_a_b_c_e": [7.19, 8.74, 6.96]}, "O": {"largest_shift_A": 0.48, "mean_PBEsol_born_charge_along_a_b_c_e": [-3.04, -3.15, -2.68]}}, "framework's_bonds": {"ideal": 48, "lost": 1, "new": 0}, "valence_edge": {"over_the_mean_potential_at_the_oxygen_cores_eV": 122.35, "elements'_shares": {"O": 0.97}}, "conduction_edge": {"over_the_mean_potential_at_the_oxygen_cores_eV": 124.86, "elements'_shares": {"Ti": 0.92, "Ta": 0.05}}}, "changes": {"from": "anatase TiO₂, stress-free", "1000 over the mean static permittivity": {"r²SCAN+rVV10": -0.7, "PBEsol": 0.8, "LDA": -8.2, "methods_agree_on_the_sign": "no"}, "the permittivity between fields of ±1 MV/cm along the most polarisable axis": {"r²SCAN+rVV10": 35.2, "PBEsol": 37.4, "LDA": 25.6, "methods_agree_on_the_sign": "yes"}, "the gap, in eV": {"r²SCAN+rVV10": -0.05, "PBEsol": -0.03, "LDA": -0.04, "HSE06": -0.05, "dielectric-dependent hybrid": 0.14, "methods_agree_on_the_sign": "no"}}, "wholly_in_r²SCAN+rVV10": {"method": "The same structure and force constants, with r²SCAN+rVV10's own optical permittivity and Born charges, from finite fields on a k-mesh of their own. In tests in PBEsol, such meshes made the optical permittivity 2 to 3% too low.", "static_permittivity_along_a_b_c": [67.6, 52.3, 22.2], "optical_permittivity_along_a_b_c": [5.41, 5.55, 5.02]}, "r²SCAN+rVV10_structure": {"cell_A": [[3.842, 3.789, -0.011], [3.841, -3.787, 0.007], [0.005, 0.022, -10.027]], "fractional_positions": {"Ti": "0.9998 0.4998 0.5256; 0.2407 0.2616 0.2376; 0.0109 0.0048 0.9957; 0.2491 0.7421 0.7607; 0.7431 0.2356 0.7606; 0.5021 0.4956 0.9955", "Er": "0.4932 0.0061 0.5022", "Ta": "0.7494 0.7526 0.2367", "O": "0.0043 0.5007 0.2433; 0.0098 0.4909 0.7217; 0.0046 0.9971 0.8022; 0.4979 0.0035 0.2814; 0.2652 0.2371 0.0376; 0.2161 0.2833 0.4379; 0.5065 0.9932 0.7308; 0.0015 0.0036 0.1971; 0.2297 0.7462 0.5682; 0.2410 0.7369 0.9611; 0.5032 0.4966 0.8023; 0.7535 0.2693 0.5691; 0.7389 0.7625 0.0367; 0.7759 0.7232 0.4375; 0.7631 0.2587 0.9609; 0.5005 0.4990 0.1974"}}, "notes_on_the_results": {"doubts": ["In the LDA a vibration that carries a dipole is so soft that the static permittivity along a (the most polarisable axis in PBEsol) is uncertain by more than 20%.", "In r²SCAN+rVV10 and PBEsol a field of 1 MV/cm seems to switch the cell to another polarisation or form, which may even lie slightly lower, so the permittivity between the fields includes that jump, and may not be reversible.", "In r²SCAN+rVV10, PBEsol and the LDA the cell is polar, so its permittivity may be a frozen ferroelectric's, and far from that at room temperature."]}, "run_times": ["a search with the learned potential PET-MAD (24 atoms): 126 s on 16 vCPUs (AMD EPYC).", "PBEsol relaxation in VASP, 4 runs (24 atoms): 206 to 425 s each on 16 vCPUs (AMD EPYC, Intel Xeon).", "PBEsol forces on displaced atoms in VASP, 6 runs (24 atoms): 854 to 1,632 s each on 16 vCPUs (AMD EPYC, Intel Xeon).", "r²SCAN+rVV10 relaxation in VASP, 2 runs (24 atoms): 340 to 1,411 s each on 16 vCPUs (AMD EPYC, Intel Xeon).", "PBEsol permittivity and Born charges by perturbation theory in VASP, 2 runs (24 atoms): 713 to 886 s each on 16 vCPUs (AMD EPYC, Intel Xeon).", "r²SCAN+rVV10 forces on displaced atoms in VASP, 5 runs (24 atoms): 522 to 1,100 s each on 16 vCPUs (AMD EPYC, Intel Xeon).", "r²SCAN+rVV10 relaxation under constant forces in VASP, 3 runs (24 atoms): 1,082 to 1,228 s each on 16 vCPUs (AMD EPYC).", "r²SCAN+rVV10 levels on a fine mesh in VASP (24 atoms): 792 s on 16 vCPUs (AMD EPYC).", "PBEsol relaxation under constant forces in VASP, 2 runs (24 atoms): 182 to 849 s each on 16 vCPUs (AMD EPYC, Intel Xeon).", "PBEsol levels on a fine mesh in VASP, 2 runs (24 atoms): 228 to 417 s each on 16 vCPUs (AMD EPYC, Intel Xeon).", "LDA relaxation in VASP (24 atoms): 472 s on 16 vCPUs (AMD EPYC).", "LDA forces on displaced atoms in VASP, 3 runs (24 atoms): 316 to 582 s each on 16 vCPUs (AMD EPYC, Intel Xeon).", "LDA permittivity and Born charges by perturbation theory in VASP (24 atoms): 606 s on 16 vCPUs (AMD EPYC).", "LDA relaxation under constant forces in VASP, 2 runs (24 atoms): 285 to 380 s each on 16 vCPUs (AMD EPYC).", "LDA levels on a fine mesh in VASP (24 atoms): 251 s on 16 vCPUs (Intel Xeon).", "HSE06 single point in VASP (24 atoms): 2,063 s on 32 vCPUs (AMD EPYC).", "dielectric-dependent hybrid single point in VASP (24 atoms): 805 s on 32 vCPUs (AMD EPYC).", "r²SCAN+rVV10 permittivity and Born charges in finite fields in VASP (24 atoms): 2,430 s on 32 vCPUs (AMD EPYC)."]}